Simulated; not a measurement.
{"formula": "Ca5Ag2", "space_group": "C2/c", "property": "plasma frequency and Fermi velocity", "method": {"name": "r²SCAN", "program": "The DFT code and BoltzTraP2 26.3.1", "known_error": "In our tests on 28 metals, its plasma frequencies missed the measured ones by 13% in the median and were mostly too high, most of all in the magnets Fe and FeSn, at 1.7 and 2.6 times the measured."}, "notes": ["BoltzTraP2 interpolated the bands from 2684 irreducible k-points. The sums over the Fermi surface are at 300 K, without spin–orbit coupling. The plasma frequency is Drude's, unscreened. All electrons are taken to have one mean free path λ, which isn't calculated. Correlations that make electrons heavier are left out."], "values": {"plasma_frequency_eV": 3.17, "rms_fermi_velocity_1e5_m_per_s": 3.98, "resistivity_times_mean_free_path_1e-16_ohm_m2": 20.8, "lowest_plasma_frequency_eV": 3.05, "highest_plasma_frequency_eV": 3.31, "resistivity_times_mean_free_path_along_best_axis_1e-16_ohm_m2": 19.3, "resistivity_times_mean_free_path_along_worst_axis_1e-16_ohm_m2": 22.2}, "structure": {"cell": {"a": 17.22, "b": 6.956, "c": 7.859, "beta": 97.5}, "sites": [["Ca", "4e", 0, 0.0811, 0.25], ["Ca", "8f", 0.0918, 0.3905, 0.9228], ["Ca", "8f", 0.2188, 0.0808, 0.3134], ["Ag", "8f", 0.1094, 0.2029, 0.5786]], "relaxed_in": "r²SCAN", "starting_structure": "a calculated one from the Alexandria database"}, "ground_state": {"method": "r²SCAN", "program": "dft", "energy_above_hull_meV_per_atom": 2, "magnetic_order": "none"}, "notes_on_the_results": {"notes": ["The plasma frequency is 3.31 eV along b, 3.15 at 26° from [10−1] and 3.05 at 15° from [101], with a root mean square of 3.17. On their own k-mesh, these sums have 0.81 states per eV and atom at the Fermi level.", "The resistivity times λ is 19.3 × 10⁻¹⁶ Ω m² along b, 21.0 at 8° from the normal to the bc plane and 22.2 at 8° from c, with a harmonic mean of 20.8."]}, "run_times": {"this_property": ["r²SCAN single point with band energies, 11 runs (14 atoms, 100 k-points): from 20 s (bands at 50 k-points) to 77 s (bands at 1,014 k-points) on 16 vCPUs (AMD EPYC), summing to 7.7 min.", "BoltzTraP2, band interpolation and Boltzmann transport, 5 runs (14 atoms, 9 bands): from 2 s (50 irreducible k-points) to 36 s (2,684 irreducible k-points) on 4 vCPUs (AMD EPYC), summing to 48 s.", "Together these used 2.1 vCPU-hours."]}}